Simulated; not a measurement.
{"material": "P4/mmm TiAl(101) on P6₃/mmc Hf(0001)", "family": "joints between two conductors", "design": {"substrate": "Hf", "film": "TiAl", "fit": 1}, "method": "One abrupt interface between two stoichiometric slabs in vacuum, at 0 K, with the film strained to the substrate. Indices are on the axes of each space group's standard setting. Each crystal was relaxed beforehand in r²SCAN+rVV10 in VASP. The learned potential PET-MAD ranked its faces and endings, and with D3 chose the arrangement, and but for magnetic metals and some other magnets set the film's thinning and inner displacements and each slab's far face, which DFT holds as they are. r²SCAN+rVV10 in our DFT code (PAW, 480 eV, dipole correction) relaxed up to 6 Å on each side of the interface, and the same atoms of each slab alone, for up to three pairs of endings. The values are those of the pair with the highest work of separation less the cost of its two cuts, which is the potential's less what the bare slabs gain in DFT.", "check_against_measurements": {"summary": "The works were compared with published values for 30 pairs. The 6 pairs of solid elements, whose values rest on estimated surface energies, were 0.27 J/m² off (root mean square), but the 24 of a metal on a carbide, nitride or boride, mostly measured as liquid drops and then raised by 28% (the median by which the solid metals' calculated surface energies exceed their liquids' measured surface tensions), were 1.3 J/m² too high on average, and their differences hardly beat predicting none (1.15 against 1.26 J/m²). The work functions of 41 faces, nearly all of elements, were 0.31 eV off, and 0.11 eV too low on average. Works between other compounds, and the distance, are unchecked. About a fifth of the library was added after this comparison: most of its magnets, ordered alloys and semimetals, every crystal of over 24 atoms, and those with Pr, Nd or a noble gas.", "properties": {"work of separation": {"bar": "missed, with an error in a change of 1.18 J/m², against a bar of 0.45 and 1.44 for predicting no change", "least_change_taken_as_resolved": "1.45 J/m²"}, "contact potential": {"bar": "missed, with an error in a change of 0.41 eV, against a bar of 0.30 and 0.82 for predicting no change", "least_change_taken_as_resolved": "0.45 eV"}}}, "warnings": ["Nothing tests how far the two crystals would react in time, or whether this interface could be grown. Other faces, endings or oxygen contents can give very different values."], "substrate": {"formula": "Hf", "space_group": "P6_3/mmc", "lattice_lengths_A": [3.183, 3.183, 5.022], "face": "(0001)", "cells_in_the_ending": 1, "outer_planes_before_relaxing": "Hf, Hf at 2.5 Å", "bare_work_function_eV": 4.63}, "film": {"formula": "TiAl", "space_group": "P4/mmm", "lattice_lengths_A": [2.806, 2.806, 4.061], "face": "(101)", "cells_in_the_ending": 1, "outer_planes_before_relaxing": "TiAl, TiAl at 2.3 Å", "on_the_relaxed_bare_face": "each element's outermost atom lies at a depth of 0.0 Å for Al and 0.1 Å for Ti", "note": "The lattice lengths are the unstrained crystal's, and the bare levels the strained film's.", "bare_work_function_eV": 4.43}, "fit": "2 cells of TiAl(101) on 3 of Hf(0001), with [1-1-1] along [1-100], in 26.3 Å² and 35 atoms; the film is strained by −1.8% and −3.3% in the plane and +1.1% along its normal", "values": {"work_of_separation_J_per_m2": 3.82, "shortest_distance_across_A": 2.75, "contact_potential_eV": -0.2}, "standard_errors": {}, "definitions": {"work_of_separation_J_per_m2": "The energy to part the interface into two relaxed slabs, with the film still strained.", "shortest_distance_across_A": "The shortest distance between an atom of the substrate and one of the film.", "contact_potential_eV": "The film's work function less the substrate's, on the bare faces that join."}, "search": ["the learned potential PET-MAD, with D3's dispersion, relaxed 32 placings, and has a work of separation of 3.96 J/m² for this one", "Hf ends, before relaxing and in one cell of its face, in Hf, Hf at 2.5 Å", "TiAl ends, before relaxing and in one cell of its face, in TiAl, TiAl at 2.3 Å", "TiAl's (101) is (111) on the fcc-like axes that are often used for it"], "other_endings": [], "bonding": "shortest distance across 2.75 Å (Ti–Hf, the film's atom first); contacts within 1.17 times their covalent radii and 0.7 Å of both atoms' shortest: Ti–Hf 11.4 per nm² at 2.75–3.40 Å, Al–Hf 22.8 per nm² at 2.85–3.27 Å", "structure": {"cell_A": [[0.0, 5.513, 0.0], [-4.774, -2.756, 0.0], [0.0, 0.0, 35.84]], "symbols": "Hf Hf Hf Hf Hf Hf Hf Hf Hf Hf Hf Hf Hf Hf Hf Ti Al Ti Al Ti Al Ti Al Ti Al Ti Al Ti Al Ti Al Ti Al Ti Al", "substrate_atoms": 15, "positions_from_the_learned_potential_A": [[-1.59, 0.92, 6.97], [-3.18, 1.84, 9.39], [-1.59, 0.92, 11.95], [-3.17, 1.84, 14.48], [-1.56, 0.89, 16.97], [-3.19, -1.84, 6.97], [-0.0, 1.84, 9.39], [-3.18, -1.84, 11.95], [-4.77, -0.93, 14.47], [-3.2, -1.82, 16.96], [-0.0, 3.67, 6.97], [-1.59, 4.59, 9.39], [-4.77, 0.92, 11.95], [-1.59, -0.92, 14.48], [-0.0, 3.68, 16.94], [-2.75, 2.77, 28.74], [-0.35, 1.38, 28.87], [-4.35, 0.02, 26.43], [-4.34, 2.78, 26.45], [-3.56, -1.35, 24.12], [-3.56, 1.41, 24.12], [-2.78, 2.82, 21.79], [-0.4, 1.43, 21.82], [-4.34, -0.02, 19.56], [-4.44, 2.79, 19.38], [-0.36, 4.14, 28.74], [-2.74, -0.0, 28.87], [-1.96, 1.4, 26.43], [-1.96, 4.15, 26.45], [-1.17, 0.03, 24.12], [-1.17, 2.79, 24.12], [-0.38, 4.18, 21.78], [-2.77, 0.06, 21.82], [-2.05, 1.52, 19.59], [-1.91, 4.24, 19.42]], "relaxed_positions_A": [[-1.59, 0.92, 6.97], [-3.18, 1.84, 9.39], [-1.59, 0.92, 11.95], [-3.17, 1.83, 14.48], [-1.57, 0.88, 16.96], [-3.19, -1.84, 6.97], [-0.0, 1.84, 9.39], [-3.18, -1.84, 11.95], [-4.79, -0.92, 14.46], [-3.2, -1.83, 16.91], [-0.0, 3.67, 6.97], [-1.59, 4.59, 9.39], [-4.77, 0.92, 11.95], [-1.58, -0.9, 14.47], [-0.0, 3.67, 16.91], [-2.75, 2.77, 28.74], [-0.35, 1.38, 28.87], [-4.34, 0.02, 26.44], [-4.34, 2.78, 26.46], [-3.56, -1.34, 24.12], [-3.56, 1.42, 24.13], [-2.8, 2.85, 21.79], [-0.41, 1.46, 21.82], [-4.34, 0.0, 19.54], [-4.44, 2.79, 19.36], [-0.36, 4.15, 28.74], [-2.74, 0.0, 28.87], [-1.96, 1.4, 26.44], [-1.96, 4.16, 26.46], [-1.17, 0.04, 24.12], [-1.17, 2.79, 24.13], [-0.4, 4.22, 21.78], [-2.78, 0.08, 21.82], [-2.03, 1.51, 19.6], [-1.92, 4.24, 19.4]], "largest_force_eV_per_A": 0.016}, "run_times": ["structure search with the learned potential PET-MAD and D3 (35 atoms): 59 s on 16 vCPUs (AMD EPYC).", "r²SCAN+rVV10 relaxation of a slab in our DFT code, 3 runs (15 to 35 atoms): 25 to 85 s each on 16 vCPUs (AMD EPYC, Intel Xeon).", "r²SCAN+rVV10 single point of a slab in our DFT code, 3 runs (15 to 35 atoms): 13 to 91 s each on 16 vCPUs (AMD EPYC, Intel Xeon)."]}